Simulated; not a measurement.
{"formula": "Nb2Mn3Ru", "space_group": "C2", "property": "plasma frequency and Fermi velocity", "method": {"name": "r²SCAN", "program": "The DFT code and BoltzTraP2 26.3.1", "known_error": "In our tests on 28 metals, its plasma frequencies missed the measured ones by 13% in the median and were mostly too high, most of all in the magnets Fe and FeSn, at 1.7 and 2.6 times the measured."}, "notes": ["BoltzTraP2 interpolated the bands from 860 irreducible k-points. The sums over the Fermi surface are at 300 K, without spin–orbit coupling. The plasma frequency is Drude's, unscreened. All electrons are taken to have one mean free path λ, which isn't calculated. Correlations that make electrons heavier are left out.", "These are the figures of the magnetic order that is given, and can change much with that order.", "The remaining notes are on the crystal's structure and ground state.", "A non-collinear magnetic order, of which none was calculated, may be lower.", "r²SCAN can give a metal moments that are too large, or that the real one lacks, and can choose the wrong order.", "r²SCAN's large moments on Mn made several metals' volumes over 5% too large in our tests."], "caution": "The crystal's structure or ground state is in some doubt; see the notes after the results.", "values": {"plasma_frequency_eV": 1.97, "rms_fermi_velocity_1e5_m_per_s": 1.47, "resistivity_times_mean_free_path_1e-16_ohm_m2": 20.4, "lowest_plasma_frequency_eV": 1.66, "highest_plasma_frequency_eV": 2.13, "resistivity_times_mean_free_path_along_best_axis_1e-16_ohm_m2": 17.7, "resistivity_times_mean_free_path_along_worst_axis_1e-16_ohm_m2": 27.0}, "structure": {"cell": {"a": 8.688, "b": 4.955, "c": 5.026, "beta": 124.52}, "sites": [["Nb", "4c", 0.1229, 0, 0.3721], ["Mn", "2a", 0, 0.5059, 0], ["Mn", "4c", 0.2458, 0.2691, 0.0036], ["Ru", "2b", 0, 0.5183, 0.5]], "relaxed_in": "r²SCAN", "starting_structure": "a calculated one from the Alexandria database"}, "ground_state": {"method": "r²SCAN", "program": "dft", "energy_above_hull_meV_per_atom": 31, "magnetic_order": "antiferromagnetic"}, "notes_on_the_results": {"notes": ["The plasma frequency is 2.13 eV along a, 2.09 along b and 1.66 normal to the ab plane, with a root mean square of 1.97. On their own k-mesh, these sums have 1.02 states per eV and atom at the Fermi level.", "The resistivity times λ is 17.7 × 10⁻¹⁶ Ω m² along b, 18.6 along a and 27.0 normal to the ab plane, with a harmonic mean of 20.4.", "The remaining notes are on the crystal's structure and ground state.", "The crystal's relaxation began in space group C2/m with 6 atoms in the primitive cell, and didn't keep that symmetry.", "The crystal lies 31 meV per atom above another structure of this formula, one from OQMD in space group P6_3/mmc.", "The starting and relaxed structures are both distorted forms of one more symmetric crystal, but about different axes of it. The given structure, and any values by direction, are those of one domain of that distortion. A mixture of domains, or warmth, could average the distortion out."]}, "run_times": {"this_property": ["r²SCAN single point with band energies, 6 runs (12 atoms, 500 k-points, spin-polarised): from 56 s (bands at 322 k-points) to 81 s (bands at 320 k-points) on 16 vCPUs, summing to 6.9 min.", "BoltzTraP2, band interpolation and Boltzmann transport, 3 runs (12 atoms): from 7 s (14 bands, 134 irreducible k-points) to 12 s (16 bands, 860 irreducible k-points) on 4 vCPUs (AMD EPYC), summing to 26 s.", "Together these used 1.9 vCPU-hours."]}}